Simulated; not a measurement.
{"reaction": "[Ba(H₃SiO₄)(H₂O)₈]⁺ ⇌ [Ba(H₂SiO₄)(H₂O)₈] + H⁺", "what": "Loss of a proton from Ba(II) with 1 × silicate, at a net charge of +1", "ligand": {"name": "silicate", "as_a_neutral_molecule": "H₄SiO₄", "SMILES_without_its_movable_protons,_and_with_its_donors_numbered": "[O-:1][Si]([O-:2])([O-:3])[O-:4]"}, "about": "An equilibrium in water at 25 °C and infinite dilution, of the sort that decides what wet etches, cleans and polishes dissolve and keep in solution. A complex here has one central atom, and is given in its lowest form found, with whatever number of bound waters that has. Ions and ligands are crossed to fill series, so many of these species would really precipitate, polymerise or react further, or form too slowly to be seen, and none of that is considered.", "series": ["Loss of a proton from M(II) with 1 × silicate, at a net charge of +1", "Loss of a proton from Ba(II) with 1 × L, at a net charge of +1", "Loss of a proton from Ba(II) with n × silicate, at a net charge of +2 − n", "Loss of a proton from Ba(II) with 1 × silicate, at a net charge of q"], "method": {"solvent": "There are two models of the water, both inside a continuum. The fuller one gives each solute 12 explicit outer waters, beyond any that are bound to its centre. The other has no outer waters. The continuum has no hydrogen bonds, and hydrates small or highly charged ions too weakly, so without outer waters a reaction that neutralises charge is often too favourable by many powers of ten.", "structures": "The learned potential OrbMol-v2, with a cheap continuum and corrections from DFT, searched the number of bound waters, the donors, the protons' places, the shape and the conformation. The lowest forms were then relaxed in B3LYP-D4 by PySCF, in C-PCM water with SMD's radii, with def2-SVP on H to F, def2-TZVP on heavier atoms (less the main groups' f functions), and diffuse functions on N, chalcogens and halogens. They were ranked by their free energy in ωB97M-V, the main method, less 8 kJ/mol for each bound water, which is our estimate of its gain from outer waters. The lowest was given outer waters, as were any close second and any likely form with one or two more bound waters, which may last only among outer ones. The lowest of those was then taken, by that method and the potential's vibrations, or by DFT's own where those were in doubt. It's used in every method. The model with no outer waters uses the form from which that cluster was begun, which needn't be its own lowest. Except under its clusters, a species is described below as it is with no outer waters.", "outer_waters": "The learned potential searched about 250 arrangements of the outer waters on that form, and B3LYP-D4 relaxed the whole of the likeliest cluster in which the solute keeps its protons and ligands. Its vibrations are from one-sided differences of DFT's forces, less the potential's estimate of their anharmonic error. A solute X has the chemical potential of X(H₂O)₁₂, less that of (H₂O)₁₂ at a twelfth of the liquid's concentration. One minimum so stands for the liquid's many arrangements. Bound waters may come off as it relaxes, which leaves more than 12 outer ones, and those further ones are subtracted at water's own chemical potential. The solute's conformation isn't searched again among the waters, so it may keep an inner hydrogen bond that they would really open. A free ligand, or an ion with only water's ligands, usually has the mean of two or three independent searches. Any CCSD(T) value with outer waters is ωB97M-V's, plus what CCSD(T) changes in the reaction without them, in which each proton is for this counted as H₃O⁺ less H₂O. There is none if a species has another form among the waters.", "free_energies": "All methods share the terms for nuclear motion: a rigid rotor with B3LYP-D4's unscaled harmonic vibrations, from differences of its forces, with Grimme's free-rotor entropy for modes under about 100 cm⁻¹. Small imaginary wavenumbers, which waters' nearly free turns often give, count as real. The terms include the spin's multiplicity and the symmetry number, which for a complex and its clusters is that of its donors on the nearest ideal polyhedron, halved if it's chiral and its ligand isn't. A linear complex has the whole molecule's, if that is larger. Other forms, conformers and orbital degeneracy aren't counted. Solutes are at 1 mol/L, and water is the pure liquid.", "energies": "Final energies are single points by PySCF, in the def2-TZVPD basis with density fitting, in SMD's continuum of water at 25 °C, with SMD18's radii for Br and I and at least 2 Å for each metal. Elements past Kr have def2's scalar-relativistic core potentials, and there is no other relativity, no spin–orbit coupling and no counterpoise correction. The second continuum is C-PCM, with 1.2 times the van der Waals radii (1.32 Å for H, and at least 2.4 Å for metals) and no surface tensions. The values in a vacuum are on the same structures. There most ions with two or more negative charges don't bind their last electrons, which only the basis holds in. Ba's radius in SMD is set to 2.68 Å, from Mantina and colleagues (doi:10.1021/jp8111556), in place of PySCF's default of 2.49 Å.", "water": "With outer waters, a water molecule's chemical potential is the step from (H₂O)₁₂ to (H₂O)₁₃, by the means of about 16 searches of each. Without them, it's that of one molecule in the continuum, at 55.34 mol/L.", "protons": "With outer waters, the proton's chemical potential is calculated, as the step from (H₂O)₁₂ to H⁺(H₂O)₁₂. Without them it isn't calculated: its hydration free energy is −1112.5 kJ/mol, which Tissandier and colleagues derived from measurements (as given by Kelly, Cramer and Truhlar, J. Phys. Chem. B 111, 408).", "properties": "Charges, spins and Wiberg's bond orders are of ωB97M-V's orbitals in SMD, in intrinsic atomic orbitals that are built on the free atoms' Hartree–Fock orbitals. The frontier levels are that calculation's too, where the lowest empty one is often a diffuse state, and the dipole is about the centre of mass.", "tests": "Of 464 species that were searched again with twice the starts, 13 came out over 14 kJ/mol lower with outer waters, which is 2.5 powers of ten in a constant, and 13 as much higher. The largest fall was 25 kJ/mol. Of 925 searches of outer waters on ions that had several, 1 ended over 25 kJ/mol above their middle one, or the lower of two. Such a stray is left out, but wouldn't be noticed in a complex with a ligand, which nearly always has only one. In 189 reactions with no outer waters, ωB97M-V/def2-QZVPPD was 2.9 kJ/mol from the main method on average (4.2% of their free energies' mean size). In 189 reactions with no outer waters, ωB97M-V by Psi4 was 0.9 kJ/mol from the main method on average (1.3% of their free energies' mean size).", "runs": "The runs below include those on rival forms, whose warnings needn't apply to the forms that are used."}, "results": [{"model": "with 12 outer waters", "equation": "[Ba(H₃SiO₄)(H₂O)₈]⁺ ⇌ [Ba(H₂SiO₄)(H₂O)₈] + H⁺", "known_error": "Against 183 pKa values of complexes and oxoacids that were measured, or follow from measured constants, ωB97M-V's values with 12 outer waters were 1.6 powers of ten off on average (26% of their mean size), with a mean error of −0.3. The other methods' average misses were: PBE0-D3(BJ) 2.2, r²SCAN-D4 2.6, CCSD(T) 2.1 (on 81). Between like-charged cases that differ only in the ion or the ligand, the 1548 changes were off by 55% of their measured mean size, and 90% of the 1221 of a power of ten or more had the right sign. Within one oxidation state, the 563 changes were off by 80% of their measured mean size, and 85% of the 362 of a power of ten or more had the right sign. The check of ωB97M-V, whose marks were 2 powers of ten, 50% and 85%, was missed. For the 50 with this case's charges, the mean error was −0.1, with a standard deviation of 2.5. For the 4 with this ion, the mean error was −0.5. For the 2 with this ligand, the mean error was +1.0.", "scatter": "Independent searches of one solute's outer waters scatter by about 6 kJ/mol, which here is a standard deviation of about 1.4 in the value.", "pKa": {"ωB97M-V": 8.9, "PBE0-D3(BJ)": 8.1, "r²SCAN-D4": 6.7}, "agreement": "The 3 methods agree in sign, and span 2.2, or 25% of ωB97M-V's value. They share the structures and the model of the water, whose errors aren't in that spread."}, {"model": "with no outer waters", "equation": "[Ba(H₃SiO₄)(H₂O)₈]⁺ ⇌ [Ba(H₂SiO₄)(H₂O)₈] + H⁺", "known_error": "Against 184 pKa values of complexes and oxoacids that were measured, or follow from measured constants, ωB97M-V's values with no outer waters were 3.7 powers of ten off on average (61% of their mean size), with a mean error of −1.6. The other methods' average misses were: PBE0-D3(BJ) 3.7, r²SCAN-D4 3.6, LC-ωPBE-D3(BJ) 3.8, CCSD(T) 4.3 (on 98). Between like-charged cases that differ only in the ion or the ligand, the 1583 changes were off by 91% of their measured mean size, and 87% of the 1256 of a power of ten or more had the right sign. Within one oxidation state, the 564 changes were off by 118% of their measured mean size, and 85% of the 363 of a power of ten or more had the right sign. The check of ωB97M-V, whose marks were 2 powers of ten, 50% and 85%, was missed. For the 50 with this case's charges, the mean error was −2.6, with a standard deviation of 3.1. For the 4 with this ion, the mean error was −2.1. For the 2 with this ligand, the mean error was +2.7.", "pKa": {"ωB97M-V": 15.0, "PBE0-D3(BJ)": 16.9, "r²SCAN-D4": 15.4, "LC-ωPBE-D3(BJ)": 17.9}, "agreement": "The 4 methods agree in sign, and span 2.9, or 19% of ωB97M-V's value. They share the structures and the model of the water, whose errors aren't in that spread.", "in_another_continuum": {"ωB97M-V in C-PCM": 15.9}}], "free_energy's_parts_kJ_per_mol": {"ωB97M-V energy in a vacuum": 1177.9, "ωB97M-V SMD solvation": 58.1, "the protons' cited hydration": -1112.5, "B3LYP-D4 nuclear motion, with spin and symmetry": -38.0, "total with no outer waters": 85.4, "ωB97M-V change to the model with outer waters": -34.4, "total with 12 outer waters": 51.0}, "species": [{"species": "[Ba(H₃SiO₄)(H₂O)₈]⁺", "spin": "singlet", "coordination_number": 9, "shape": "capped square antiprismatic", "bonds_to_the_centre": [{"donor": "OH of H₃SiO₄", "B3LYP-D4_lengths_Å": [2.94], "ωB97M-V_bond_orders": ["under 0.03"]}, {"donor": "H₂O", "B3LYP-D4_lengths_Å": [2.804, 2.813, 2.815, 2.827, 2.865, 2.884, 2.891, 2.981], "ωB97M-V_bond_orders": [0.04, 0.04, 0.04, 0.04, 0.04, 0.03, 0.04, "under 0.03"]}], "ωB97M-V_charges_e": {"Ba": 1.83, "H₃SiO₄": -0.75, "H₂O, on average": -0.01}, "the_ligands'_movable_protons_are_on": {"O, bound to the centre": 1, "O": 2}, "most_positive_proton": {"on": "O", "ωB97M-V_charge_e": 0.423, "B3LYP-D4_bond_length_Å": 0.97}, "ωB97M-V_levels_eV": {"highest filled": -10.348, "lowest empty": 0.244}, "ωB97M-V_dipole_D": 20.45, "ωB97M-V_SMD_solvation_energy_kJ_per_mol": -381.2, "B3LYP-D4_zero_point_energy_kJ_per_mol": 614.7, "symmetry_number": 1, "searched": {"relaxations by the learned potential": 220, "constitutions ranked by DFT": 23, "forms that DFT began to relax": 9}, "other_forms": [{"form": "[Ba(H₃SiO₄)(H₂O)₇]⁺", "spin": "singlet", "shape": "dodecahedral", "donors": {"OH of H₃SiO₄": 1, "H₂O": 7}, "the_ligands'_movable_protons_are_on": {"O, bound to the centre": 1, "O": 2}, "free_energy_above_it_with_no_outer_waters_kJ_per_mol": {"ωB97M-V": 3.8, "PBE0-D3(BJ)": 2.4, "r²SCAN-D4": 7.7, "LC-ωPBE-D3(BJ)": 0.5}}, {"form": "[Ba(H₃SiO₄)(H₂O)₆]⁺", "spin": "singlet", "shape": "dodecahedral", "donors": {"OH of H₃SiO₄": 1, "O of H₃SiO₄": 1, "H₂O": 6}, "the_ligands'_movable_protons_are_on": {"O, bound to the centre": 1, "O": 2}, "free_energy_above_it_with_no_outer_waters_kJ_per_mol": {"ωB97M-V": 0.7, "PBE0-D3(BJ)": 1.4, "r²SCAN-D4": 7.0, "LC-ωPBE-D3(BJ)": -4.4}}], "B3LYP-D4_harmonic_wavenumbers_cm⁻¹": "50i 18 26 33 43 47 48 49 57 61 64 73 77 80 85 90 94 99 102 106 112 117 128 136 140 154 164 166 175 178 183 186 192 193 203 210 230 254 264 274 275 278 286 297 301 312 324 342 368 378 393 406 455 530 568 585 666 755 783 788 800 876 890 915 958 1027 1566 1575 1575 1576 1576 1604 1605 1621 3070 3166 3524 3598 3767 3768 3768 3771 3805 3811 3815 3819 3820 3826 3828 3846 3847 3848 3851", "B3LYP-D4_atoms_Å": "Ba 0.000 0.000 0.000; O 1.991 0.662 -2.059; Si 1.435 0.694 -3.635; O 2.744 0.619 -4.643; O 0.331 -0.407 -3.897; O 0.872 2.260 -3.659; O -0.213 2.643 -1.085; O -1.762 0.065 -2.292; O -1.881 1.412 1.528; O -2.080 -1.833 0.476; O 0.327 -1.040 2.608; O 2.360 -1.658 0.037; O 0.524 -2.201 -1.941; O 1.832 1.651 1.356; H 2.763 0.108 -1.867; H 2.825 -0.172 -5.196; H 0.305 2.516 -4.403; H 0.109 2.667 -2.013; H -1.096 3.040 -1.116; H -1.083 -0.122 -3.003; H -2.410 -0.651 -2.366; H -2.541 1.003 2.108; H -1.705 2.280 1.922; H -2.547 -2.312 -0.226; H -2.090 -2.435 1.237; H -0.326 -0.937 3.317; H 0.739 -1.902 2.775; H 1.979 -2.185 -0.695; H 2.612 -2.298 0.718; H 0.455 -1.643 -2.772; H -0.113 -2.922 -2.046; H 1.946 2.590 1.141; H 2.028 1.585 2.303", "its_clusters_with_outer_waters": [{"hydrogen_bonds_given_to_the_outer_waters": 12, "hydrogen_bonds_taken_from_them": 6, "ωB97M-V_charge_on_them_e": 0.37, "B3LYP-D4_bonds_to_the_centre_Å": {"OH of H₃SiO₄": [2.937], "H₂O": [2.861, 2.864, 2.864, 2.885, 2.9, 2.912, 2.954, 2.962]}, "ωB97M-V_chemical_potential_less_that_with_no_outer_waters_kJ_per_mol": 33.8}], "the_first_cluster's_B3LYP-D4_atoms_Å": "Ba 0.000 0.000 0.000; O 1.669 0.160 -2.412; Si 0.783 0.389 -3.811; O 1.747 0.052 -5.120; O -0.558 -0.464 -3.768; O 0.579 2.027 -3.874; O -0.006 2.593 -1.265; O -2.187 0.389 -1.864; O -1.136 1.950 1.841; O -2.362 -1.287 0.982; O 0.121 -0.864 2.831; O 2.055 -1.935 0.470; O -0.315 -2.233 -1.766; O 1.595 1.922 1.576; H 2.243 -0.645 -2.369; H 1.548 -0.769 -5.594; H 0.364 2.393 -2.980; H 0.609 3.256 -0.876; H -0.915 2.974 -1.255; H -1.670 0.095 -2.676; H -2.895 -0.276 -1.737; H -1.576 1.432 2.537; H -1.827 2.579 1.532; H -3.076 -1.326 0.306; H -2.136 -2.228 1.160; H -0.748 -0.621 3.221; H 0.173 -1.829 2.919; H 1.721 -2.803 0.746; H 2.789 -1.722 1.106; H -0.432 -1.691 -2.596; H -1.103 -2.810 -1.710; H 0.708 2.181 1.905; H 2.036 1.503 2.348; O 4.053 -1.212 2.138; H 4.442 -1.948 2.635; H 3.563 -0.675 2.807; O -2.708 3.040 -1.438; H -3.033 3.122 -0.518; H -2.652 2.069 -1.616; O -2.550 -0.088 3.380; H -2.928 -0.657 4.067; H -2.676 -0.568 2.519; O -4.032 -1.594 -1.193; H -3.677 -2.502 -1.345; H -4.998 -1.661 -1.225; O -2.580 -3.892 -1.321; H -2.738 -4.745 -1.752; H -2.313 -4.095 -0.395; O 2.414 0.325 3.676; H 1.543 -0.128 3.548; H 2.480 0.544 4.617; O -3.994 2.367 3.673; H -3.249 2.864 4.080; H -3.621 1.467 3.554; O -1.640 -3.952 1.285; H -2.009 -4.485 2.007; H -0.680 -4.094 1.326; O 3.136 -2.089 -2.051; H 2.833 -2.128 -1.111; H 4.092 -1.940 -2.004; O 2.031 4.045 -0.085; H 2.029 3.352 0.618; H 1.839 4.875 0.378; O -3.365 3.509 1.256; H -3.271 4.456 1.440; H -3.739 3.117 2.087; O -1.649 3.745 4.395; H -1.122 3.339 3.686; H -1.184 3.510 5.213"}, {"species": "[Ba(H₂SiO₄)(H₂O)₈]", "spin": "singlet", "coordination_number": 9, "shape": "distorted capped square antiprismatic", "bonds_to_the_centre": [{"donor": "O of H₂SiO₄", "B3LYP-D4_lengths_Å": [2.719], "ωB97M-V_bond_orders": [0.04]}, {"donor": "H₂O", "B3LYP-D4_lengths_Å": [2.804, 2.818, 2.848, 2.923, 2.932, 2.939, 2.951, 2.964], "ωB97M-V_bond_orders": [0.04, 0.04, 0.04, 0.03, 0.04, 0.03, 0.03, "under 0.03"]}], "ωB97M-V_charges_e": {"Ba": 1.83, "H₂SiO₄": -1.6, "H₂O, on average": -0.03}, "the_ligands'_movable_protons_are_on": {"O": 2}, "most_positive_proton": {"on": "O", "ωB97M-V_charge_e": 0.423, "B3LYP-D4_bond_length_Å": 0.969}, "ωB97M-V_levels_eV": {"highest filled": -9.367, "lowest empty": 0.32}, "ωB97M-V_dipole_D": 28.28, "ωB97M-V_SMD_solvation_energy_kJ_per_mol": -323.1, "B3LYP-D4_zero_point_energy_kJ_per_mol": 586.6, "symmetry_number": 4, "searched": {"relaxations by the learned potential": 220, "constitutions ranked by DFT": 24, "forms that DFT began to relax": 9}, "other_forms": [{"form": "[Ba(H₃SiO₄)(OH)(H₂O)₆]", "spin": "singlet", "shape": "dodecahedral", "donors": {"O of H₃SiO₄": 1, "H₂O": 6, "OH": 1}, "the_ligands'_movable_protons_are_on": {"O": 3}, "free_energy_above_it_with_no_outer_waters_kJ_per_mol": {"ωB97M-V": -2.5, "PBE0-D3(BJ)": -3.7, "r²SCAN-D4": 0.7, "LC-ωPBE-D3(BJ)": -5.5}}], "B3LYP-D4_harmonic_wavenumbers_cm⁻¹": "6 22 31 35 38 42 46 54 62 64 65 69 76 79 82 87 110 114 118 124 136 143 155 161 166 184 186 187 197 202 206 209 221 224 246 253 256 260 269 292 312 328 334 354 399 406 416 442 479 491 500 524 527 566 584 749 752 864 878 899 903 931 1021 1044 1543 1558 1567 1572 1579 1587 1604 1625 2760 2862 2893 3656 3669 3671 3684 3770 3822 3822 3823 3826 3828 3829 3830 3830 3831 3851", "B3LYP-D4_atoms_Å": "Ba 0.000 0.000 0.000; O 2.452 -1.085 0.452; Si 3.390 -1.588 -0.749; O 2.698 -1.416 -2.196; O 4.901 -0.842 -0.746; O 3.892 -3.172 -0.476; O 1.633 0.974 -2.121; O -1.883 0.942 -2.087; O -0.865 2.784 -0.211; O 2.179 1.225 1.532; O -1.980 1.214 1.820; O 0.192 -2.072 -1.901; O -0.392 -1.807 2.108; O -2.854 -0.699 -0.049; H 4.934 -0.001 -1.221; H 3.237 -3.729 -0.032; H 1.226 1.210 -2.967; H 2.095 0.083 -2.273; H -1.746 1.870 -1.819; H -1.771 0.925 -3.049; H -1.385 2.738 0.613; H -0.353 3.604 -0.159; H 2.490 0.316 1.203; H 2.206 1.181 2.499; H -2.028 1.183 2.787; H -2.680 0.613 1.500; H 1.171 -1.894 -2.119; H -0.282 -2.028 -2.744; H 0.204 -2.548 2.299; H -1.236 -2.050 2.519; H -2.983 -0.281 -0.921; H -3.303 -1.557 -0.094", "forms_compared_with_outer_waters": {"about": "Each is from its own search, and as DFT left it. Their free energies are by ωB97M-V and the learned potential's vibrations, and are unsure by about 10 kJ/mol. ", "forms": [{"form": "[Ba(H₂SiO₄)(H₂O)₈]", "spin": "singlet", "shape": "capped square antiprismatic", "donors": {"O of H₂SiO₄": 1, "H₂O": 8}, "the_ligands'_movable_protons_are_on": {"O": 2}, "free_energy_kJ_per_mol": 0}, {"form": "[Ba(H₃SiO₄)(OH)(H₂O)₆]", "spin": "singlet", "shape": "dodecahedral", "donors": {"O of H₃SiO₄": 1, "H₂O": 6, "OH": 1}, "the_ligands'_movable_protons_are_on": {"O": 3}, "free_energy_kJ_per_mol": 7}]}, "its_clusters_with_outer_waters": [{"hydrogen_bonds_given_to_the_outer_waters": 12, "hydrogen_bonds_taken_from_them": 10, "ωB97M-V_charge_on_them_e": -0.1, "B3LYP-D4_bonds_to_the_centre_Å": {"O of H₂SiO₄": [2.796], "H₂O": [2.853, 2.879, 2.89, 2.9, 2.903, 2.935, 2.956, 2.986]}, "ωB97M-V_chemical_potential_less_that_with_no_outer_waters_kJ_per_mol": -7.6}], "the_first_cluster's_B3LYP-D4_atoms_Å": "Ba 0.000 0.000 0.000; O 2.681 -0.514 0.609; Si 3.549 -1.483 -0.332; O 2.800 -1.873 -1.711; O 5.083 -0.873 -0.638; O 3.982 -2.876 0.494; O 1.790 1.736 -1.481; O -0.535 0.017 -2.840; O -1.539 2.461 -0.430; O 1.796 1.753 1.619; O -1.926 0.725 2.122; O 0.425 -2.624 -1.036; O 0.191 -1.631 2.364; O -2.586 -1.244 -0.438; H 5.103 -0.021 -1.097; H 3.197 -3.359 0.822; H 1.512 2.616 -1.811; H 2.035 1.215 -2.278; H -0.957 0.855 -3.125; H -1.124 -0.723 -3.091; H -2.401 2.476 0.014; H -1.014 3.166 0.004; H 2.335 1.008 1.225; H 1.587 1.454 2.531; H -1.667 1.598 2.518; H -2.782 0.893 1.699; H 1.337 -2.396 -1.428; H -0.192 -2.808 -1.767; H 0.627 -2.480 2.125; H -0.652 -1.856 2.812; H -3.328 -0.627 -0.535; H -2.884 -1.905 0.242; O 1.157 0.390 3.973; H 0.470 0.658 4.600; H 0.786 -0.380 3.477; O -1.102 3.132 3.074; H -0.617 3.523 2.314; H -1.822 3.754 3.260; O -1.853 -2.424 -2.795; H -2.534 -2.912 -3.280; H -2.283 -2.093 -1.969; O 2.175 -0.105 -3.547; H 1.196 -0.125 -3.493; H 2.458 -0.786 -2.858; O -2.328 -1.566 3.504; H -2.549 -1.501 4.445; H -2.258 -0.641 3.158; O 3.708 -0.697 3.109; H 3.012 -0.292 3.655; H 3.331 -0.654 2.184; O -1.363 2.682 -3.120; H -1.592 2.644 -2.158; H -2.151 3.026 -3.566; O 0.793 4.302 -2.101; H 0.581 4.315 -1.147; H 0.004 3.915 -2.532; O -3.278 -3.064 1.440; H -3.044 -2.587 2.272; H -4.233 -3.223 1.495; O 3.629 -3.957 -3.075; H 3.469 -3.726 -4.001; H 3.328 -3.148 -2.553; O 0.446 3.964 0.838; H 1.076 3.233 1.068; H 0.879 4.792 1.095; O 1.375 -3.845 1.199; H 0.925 -3.606 0.350; H 1.118 -4.759 1.391"}], "run_times": ["a search by a learned potential (OrbMol-v2, with a cheap continuum), with single points and forces by B3LYP-D4 in C-PCM water in PySCF, 2 runs (32 to 33 atoms): 746 to 987 s each on 16 vCPUs (AMD EPYC).", "relaxation of the likeliest forms by B3LYP-D4 in C-PCM water, in PySCF, 2 runs (32 to 33 atoms): 2,257 to 2,383 s each on 16 vCPUs (AMD EPYC, Intel Xeon).", "a search by a learned potential (OrbMol-v2, with a cheap continuum), with single points by B3LYP-D4 in C-PCM water in PySCF (3 atoms): 18 s on 8 vCPUs (AMD EPYC).", "relaxation of the likeliest forms by B3LYP-D4 in C-PCM water, in PySCF (3 atoms): 17 s on 4 vCPUs (AMD EPYC).", "vibrations by B3LYP-D4 in C-PCM water, in PySCF (3 atoms): 5 s on 4 vCPUs (AMD EPYC).", "def2-TZVPD single points in PySCF, in four functionals in SMD water, and in ωB97M-V also in C-PCM and a vacuum, 2 runs (3 to 27 atoms): 11 to 1,307 s each on 4 vCPUs (AMD EPYC).", "def2-TZVPD single points in PySCF, in four functionals in SMD water, and in ωB97M-V also in C-PCM and a vacuum, 6 runs (29 to 33 atoms): 922 to 1,461 s each on 8 vCPUs (AMD EPYC, Intel Xeon).", "vibrations by B3LYP-D4 in C-PCM water, in PySCF, 2 runs (32 to 33 atoms): 873 to 1,278 s each on 32 vCPUs (AMD EPYC).", "vibrations by B3LYP-D4 in C-PCM water, in PySCF, 3 runs (27 to 30 atoms): 1,084 to 2,253 s each on 16 vCPUs (AMD EPYC).", "a search of outer waters by a learned potential (OrbMol-v2, with a cheap continuum), 3 runs (65 to 69 atoms): 1,338 to 1,549 s each on 32 vCPUs (AMD EPYC).", "relaxation with outer waters by B3LYP-D4 in C-PCM water, in PySCF, 3 runs (65 to 69 atoms): 1,650 to 2,776 s each on 32 vCPUs (AMD EPYC).", "vibrations with outer waters by B3LYP-D4 in C-PCM water, in PySCF, 10 runs (68 to 69 atoms): 2,431 to 7,933 s each on 32 vCPUs (AMD EPYC, Intel Xeon).", "def2-TZVPD single points in PySCF, in three functionals in SMD water, 3 runs (65 to 69 atoms): 1,670 to 1,984 s each on 32 vCPUs (AMD EPYC, Intel Xeon)."]}